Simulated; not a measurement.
{"step": "CHCCHC* → 2 CHC*", "face": "Ru(10-11)", "about": "Part of a network of reactions for the thermal atomic layer deposition of Ru on itself. The slab was cut from the crystal at rev-vdW-DF2's lattice (a = 2.711, c = 4.276 Å), and is 6.5 Å thick, with its lowest 50% of atoms held. In rev-vdW-DF2 its surface energy is 10% above that of the lowest face that was tried, (0001). In rev-vdW-DF2's tests of this slab with Cl, CO and an adatom, a finer k-mesh than the energies' moved an energy of adsorption by up to 0.02 eV (1.0%), a wider cell (where the site was the same) by 0.008 eV (0.4%), and more held layers by 0.09 eV (4.8%), where the percentages are of those energies' mean size.", "method": "Plane-wave PAW DFT in our DFT code. rev-vdW-DF2 made the structures and vibrations, from starts that learned potentials proposed, and r²SCAN+rVV10, optB88-vdW and RPBE are single points on those structures. optB88-vdW is close kin to rev-vdW-DF2, so their agreement shows little, and RPBE has no dispersion, so it binds large fragments too weakly. A star marks what is adsorbed. Each fragment is alone in its cell on a clean face, where a film that grows is crowded and rough. Energies are electronic, with no zero-point energy unless they say so. The slab is Ru56, with its lowest 28 atoms held, in a cell of 0.93 nm² by 22.5 Å, with a dipole correction. Its k-mesh is 2×2 shifted for structures and 3×3 for energies, which are extrapolated from a Gaussian smearing of 0.2 eV. Each energy had a search for lower electronic states. rev-vdW-DF2's also tested for a magnet, and the other methods have spin only where it found one. Wavenumbers are with the slab held still, so by the reduced mass the stretch of a bond to one of its atoms is too low, by up to about half where that atom is much the lighter. Reactants and products are each at their lowest found, and apart, from runs that aren't among those timed here. Atoms count as bonded within 1.22 times the sum of their covalent radii plus 0.1 Å, and hollows of different stacking aren't told apart.", "search": "The learned potential PET-MAD began 18 scans and 40 guesses with the bonds half made, and refined the lowest, which it also tried at 24 other places. Another learned potential climbed from 32 copies of the lowest tops. DFT tried 1 of the lowest paths, and a lower one may exist. Moves between sites and conformers are taken to be faster than the step. One calculator jumped between all these structures, which is the likely cause of any warning on its trajectory's energy.", "known_errors": ["Against 15 barriers of small molecules on Ru, Rh, Ir and NiAl, derived from measurements (three are those of functionals that match molecular beams, one of them RPBE), the mean absolute error was 0.41 eV (46% of the mean size) in rev-vdW-DF2, 0.50 (55%) in r²SCAN+rVV10, 0.35 (39%) in optB88-vdW and 0.16 (18%) in RPBE. On average rev-vdW-DF2 put the 7 from the gas 0.56 eV (77%) too low, the 5 splittings on the surface 0.29 eV (31%) too low and the 3 recombinations 0.28 eV (22%) too high. In rev-vdW-DF2, 29 differences between them of over 0.2 eV (0.87 on average) were 58% off, and 86% had the right sign. So rev-vdW-DF2 missed our pass mark (0.2 eV and 25%, with differences under 50% off and 85% right in sign). RPBE met it. Trends between faces are barely tested. No measured case had a halogen, a precursor or a large ligand, or was on Mo or a silicide.", "A random 162 steps were searched again on PET-MAD alone, about three times as hard and from another seed. In rev-vdW-DF2 its top was over 0.1 eV lower (about 14% of a typical barrier) in 24, and that much higher in 11. Only 10 of the lower ones were converged saddles that lead to the products, and those were at most 0.5 eV lower.", "As a test of the program alone, VASP made r²SCAN+rVV10 single points on the same structures for 1099 steps of smaller fragments without spin. Its barriers differed from our DFT code's by a mean 0.004 eV (0.6% of their mean size), and by at most 0.03."], "outcome": "The top is a saddle that was converged on DFT's forces, with a negative curvature along its mode. DFT relaxations from its two sides gave the structures before and after it. Those could stop at 0.05 eV/Å, so either may be a shelf and no true minimum. The C–C distance is already 2.19 Å in the minimum before this saddle, which is past what counts as a bond. DFT also followed that first stretch, and its top lies 0.01 eV lower in rev-vdW-DF2, though that is no converged saddle.", "top_above_the_reactants_eV": {"rev-vdW-DF2": 0.92, "r²SCAN+rVV10": 0.92, "optB88-vdW": 0.94, "RPBE": 1.0, "range": "0.08 eV, 8% of their mean size (0.02 eV without RPBE)"}, "reaction_energy_eV": {"rev-vdW-DF2": -0.27, "r²SCAN+rVV10": -0.38, "optB88-vdW": -0.16, "RPBE": -0.22, "range": "0.22 eV, 85% of their mean size (0.22 eV without RPBE)", "signs": "agree"}, "rates": {"about": "By transition-state theory, at kT/h over the highest in free energy of the top and the two sides, with no tunnelling, diffusion or count of equivalent paths. Where two fragments meet, a constant is per site, and is to be multiplied by both coverages. The adsorbate's atoms vibrate harmonically on a rigid slab, with imaginary modes and those under 50 cm⁻¹ raised to that, which understates the entropy of what is loosely bound.", "°C": [200, 300, 400], "forward": {"rev-vdW-DF2_zero_point_change_to_the_top_eV": -0.1, "rev-vdW-DF2_prefactor_over_the_top_at_300_°C_per_s": "2.2e+13", "log10_rate_constant_per_s": {"rev-vdW-DF2": [4.5, 6.1, 7.3], "r²SCAN+rVV10": [4.5, 6.1, 7.3], "optB88-vdW": [4.3, 6.0, 7.2], "RPBE": [3.7, 5.4, 6.7], "range": [0.8, 0.7, 0.6], "range_without_RPBE": [0.2, 0.1, 0.1]}}, "backward": {"rev-vdW-DF2_zero_point_change_to_the_top_eV": 0.0, "rev-vdW-DF2_prefactor_over_the_top_at_300_°C_per_s": "6.9e+12", "log10_rate_constant_per_s": {"rev-vdW-DF2": [0.2, 2.4, 4.0], "r²SCAN+rVV10": [-1.1, 1.4, 3.1], "optB88-vdW": [1.1, 3.2, 4.6], "RPBE": [-0.1, 2.2, 3.8], "range": [2.2, 1.8, 1.5], "range_without_RPBE": [2.2, 1.8, 1.5]}}}, "in_rev-vdW-DF2": {"apart": {"CHCCHC*": "C to 4 Ru; C to 1 Ru; C to 2 Ru (×2)", "CHC*": "C to 4 Ru; C to 2 Ru"}, "along_the_path": {"before": {"eV_against_the_top_on_the_structures_mesh": -0.01, "parting_C2–C4_Å": 2.19, "bonded": "C to 4 Ru (×2); C to 2 Ru (×2)"}, "top": {"eV_against_the_top_on_the_structures_mesh": 0.0, "parting_C2–C4_Å": 2.36, "bonded": "C to 3 Ru; C to 2 Ru (×2); C to 4 Ru"}, "after": {"eV_against_the_top_on_the_structures_mesh": -0.7, "parting_C2–C4_Å": 3.05, "bonded": "C to 4 Ru (×2); C to 2 Ru (×2)"}}, "at_the_top": {"bonds_to_the_slab_Å": {"C1–Ru(s)": [1.93, 2.12, 2.3], "C2–Ru(s)": [2.09, 2.42], "C4–Ru(s)": [2.04, 2.11, 2.18, 2.23], "C5–Ru(s)": [2.08, 2.17]}, "own_bonds_Å": {"C1–C2": 1.35, "C2–H3": 1.09, "C4–C5": 1.37, "C5–H6": 1.09}, "bader_charge_e": -1.25, "bader_charges_e": {"C1": -0.47, "C2": -0.23, "H3": 0.12, "C4": -0.47, "C5": -0.3, "H6": 0.11}, "work_function_eV": {"clean": 5.2, "with_it": 4.68}, "d_band_centre_of_the_bonded_atoms_when_clean_eV": -1.38, "largest_move_of_a_slab_atom_Å": 0.22, "wavenumbers_cm-1": "92i 207 225 273 315 337 418 432 465 489 615 695 823 924 1339 1392 3096 3133", "structure_Å": "C1 0.00 0.00 1.04; C2 0.64 1.04 1.61; H3 0.75 1.37 2.64; C4 0.09 3.23 0.91; C5 0.32 4.42 1.54; H6 0.38 4.83 2.55; Ru(s) 1.42 -0.91 -0.24; Ru(s) -1.17 1.78 0.19; Ru(s) -1.30 -1.03 0.05; Ru(s) 1.43 1.81 -0.17; Ru(s) 1.38 4.56 -0.23; Ru(s) -1.27 4.60 0.07"}}, "run_times": ["a search for a fragment's poses with the learned potential PET-MAD (62 atoms): 270 s on 16 vCPUs (AMD EPYC).", "a search for a step's saddles with the learned potential PET-MAD (62 atoms): 788 s on 16 vCPUs (Intel Xeon).", "rev-vdW-DF2 search for a saddle and its ends in our DFT code, with the learned potential PET-MAD choosing the steps, 2 runs (62 atoms): 222 to 520 s each on 16 vCPUs (AMD EPYC).", "rev-vdW-DF2 relaxation of a slab in our DFT code (56 atoms): 27 s on 16 vCPUs (AMD EPYC).", "rev-vdW-DF2 single point on a slab in our DFT code, with a search for lower electronic states, 3 runs (56 to 62 atoms): 19 to 2,443 s each on 16 vCPUs (AMD EPYC, Intel Xeon).", "r²SCAN+rVV10 single point on a slab in our DFT code, with a search for lower electronic states, 2 runs (56 to 62 atoms): 134 to 699 s each on 16 vCPUs (AMD EPYC, Intel Xeon).", "optB88-vdW single point on a slab in our DFT code, with a search for lower electronic states, 2 runs (56 to 62 atoms): 45 to 89 s each on 16 vCPUs (AMD EPYC).", "RPBE single point on a slab in our DFT code, with a search for lower electronic states, 2 runs (56 to 62 atoms): 65 to 91 s each on 16 vCPUs (Intel Xeon).", "searches for saddles and their ends with a learned potential, and not DFT (62 atoms): 28 s on one shared H100.", "rev-vdW-DF2 force constants of an adsorbate by finite differences in our DFT code (62 atoms): 373 s on 16 vCPUs (AMD EPYC)."]}